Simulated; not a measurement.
{"formula": "RbK2MgCl5", "space_group": "Immm", "property": "relaxed structure and formation energy", "method": {"name": "r²SCAN+rVV10", "program": "dft"}, "notes": ["A learned potential took the relaxation's first steps, and DFT finished it. No distortion of lower symmetry was looked for, except any that an order of spins or orbitals brings, so the crystal may be unstable against one.", "The hull is built from a list of measured and predicted phases of these elements, in the same method. Most of those were relaxed by a learned potential and then loosely by DFT, which in a few left the potential's cell as it was.", "A label such as Cl1 counts that element's sites, in the structure's order.", "The formation energy is relative to bcc Rb, bcc K, hcp Mg and Cl₂ molecules.", "Our list of phases has no other structure of this formula, so none was compared.", "The gap of a halide in r²SCAN+rVV10 is typically 25 to 35% too narrow, by our tests."], "values": {"formation_energy_eV_per_atom": -2.285, "energy_above_hull_meV_per_atom": 16, "cohesive_energy_eV_per_atom": 3.51, "band_gap_eV": 5.33, "gap_is_direct": false, "least_direct_gap_eV": 5.36, "density_g_per_cm3": 2.38, "volume_Å3_per_atom": 28.32, "magnetic_order": "none", "dimensions_of_bonding": 3, "is_polar": false, "nearest_neighbours_Å": {"Mg–Cl": 2.42, "K–Cl": 3.04, "Rb–Cl": 3.55}, "neighbours": {"Rb": "10 Cl (8 at 3.55 and 2 at 3.62 Å)", "K": "7 Cl (1 at 3.04, 2 at 3.06 and 4 at 3.23 Å)", "Mg": "6 Cl (2 at 2.42 and 4 at 2.52 Å) [MgCl₆ octahedron]", "Cl1": "2 Mg at 2.42 Å (180° apart), 2 K at 3.04 Å and 2 Rb at 3.62 Å", "Cl2": "1 Mg at 2.52 Å, 3 K (1 at 3.06 and 2 at 3.23 Å) and 2 Rb at 3.55 Å"}, "shortest_distances_of_other_pairs_Å": {"K–Mg": 3.88}, "lowest_mixture_of_other_formulas": [{"formula": "K4MgCl6", "space_group": "R-3c", "share_of_atoms": 0.611, "formation_energy_eV_per_atom": -2.296, "structure_is_from": "Alexandria"}, {"formula": "Rb2MgCl4", "space_group": "I4/mmm", "share_of_atoms": 0.389, "formation_energy_eV_per_atom": -2.31, "structure_is_from": "the Materials Project"}], "energy_above_that_mixture_meV_per_atom": 16}, "structure": {"cell": {"a": 4.833, "b": 7.239, "c": 14.57}, "sites": [["Rb", "2a", 0, 0, 0], ["K", "4j", 0.5, 0, 0.2913], ["Mg", "2c", 0.5, 0.5, 0], ["Cl", "2d", 0.5, 0, 0.5], ["Cl", "8l", 0, 0.2428, 0.3758]], "relaxed_in": "r²SCAN+rVV10", "before_relaxation": {"source": "a calculated one from the Alexandria database", "space_group": "Immm", "cell": {"a": 4.952, "b": 7.403, "c": 14.825}, "sites": [["Rb", "2a", 0, 0, 0], ["K", "4j", 0.5, 0, 0.2911], ["Mg", "2c", 0.5, 0.5, 0], ["Cl", "2d", 0.5, 0, 0.5], ["Cl", "8l", 0, 0.2397, 0.3763]]}}, "notes_on_the_results": {"notes": ["Through its 6 Cl, Mg shares corners with 2 Mg (Mg–Cl–Mg 180°). That count leaves out Rb and K.", "No moments survive from a start with parallel spins.", "The band gap is indirect, from the zone-boundary point k = (0, 0, 1) to Γ. The least direct gap lies at Γ. Here k is in the reciprocal axes of the conventional cell."], "on_the_method": {"known_error": "On compounds with a large volume per atom in our tests, it missed measured formation enthalpies by 0.06 eV per atom and volumes by 1.7% on average. Its competing phases and elements may have used any of our builds. Put on one zero, their energies agreed within 0.13 meV per atom in nine of ten, but about one magnetic run in fifty ended in another state."}}, "run_times": {"relaxation_and_ground_state": ["The learned potential PET-MAD, first guess at the structure, which DFT may not use (9 atoms): 18 s on 4 vCPUs (AMD EPYC).", "r²SCAN+rVV10 single point, 2 runs (9 atoms): 9 s (144 k-points) and 10 s (48 k-points, spin-polarised) on 4 vCPUs (AMD EPYC).", "r²SCAN+rVV10 relaxation (9 atoms, 48 k-points, 5 steps): 10 s on 4 vCPUs (AMD EPYC).", "r²SCAN+rVV10 single point with band energies, 2 runs (9 atoms, 48 k-points): 6 s (bands at 13 k-points) and 10 s (bands at 42 k-points) on 4 vCPUs (AMD EPYC).", "Together these used 4.2 vCPU-minutes."]}}